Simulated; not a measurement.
{"title": "Mg dissolved in HfC", "series": ["Guests in HfC, between the sites", "Guests in HfC, on the Hf site", "Mg in conducting carbides, between the sites", "Mg in conducting carbides, on a metal's site"], "method": "Plane-wave PAW DFT in our DFT code, in a neutral periodic cell of the ideal crystal, of fixed size, at 0 K, with no zero-point energy or spin–orbit coupling. The learned potentials PET-MAD-S 1.6 and PET-OMat-S 1.0 proposed starting structures, and give none of the values. r²SCAN relaxed them with quicker settings: a 2×2×2 k-mesh, a smearing of 0.2 eV, coarser grids, larger cores for a host's late metals, and plane waves that fade out around 390 eV. r²SCAN's energies are single points at those structures, on a 5×5×5 mesh (interpolated from a coarser one) with that cutoff at 390 eV and a search for lower electronic and magnetic states, and are extrapolated from a smearing of 0.1 eV to none. PBEsol, RPBE and optB86b-vdW gave single points on the coarse mesh, with spin only where r²SCAN has moments and with those structures stretched to each one's own lattice, and take r²SCAN's correction for the mesh.", "definitions": "A solution energy is that of putting one guest atom in the crystal, and is positive where that costs energy. The guest comes from hexagonal close-packed Mg. A removed host atom goes to a reservoir at either of two limits. Each is where the host meets that pure element (hexagonal close-packed Hf; diamond) or, if that comes first, where the other element's vacancies cost nothing. Each method has its own limits, which are named as in r²SCAN. These are outer bounds, which ignore antisites, the host's other compounds and any that the guest would form. A relaxation volume is by how much the defect would swell a free crystal, from the cell's pressure. The strain energy is roughly what that swelling would take off the solution energy, and hasn't been taken off. A route's highest saddle includes the making of any vacancy, and so is its activation energy in equilibrium, along its easiest direction. Routes and sites that aren't listed aren't compared, and may be lower.", "known_errors": "These solution energies haven't been checked against measurements. Interstitials' barriers in compounds haven't been checked against measurements. In compounds, activation energies were on average 51% off the measured ones, and 9 of 10 were too high. That misses our mark for the values. In tests, a final mesh 1.6 times as dense moved 9 solution energies by 0.03 eV on average (0.9% of their size, and 0.06 eV at most). Cells of twice the size moved 15 solution energies by 0.05 eV on average (1.4% of their size, and 0.19 eV at most). VASP in our DFT code's place moved 9 solution energies by 0.01 eV on average (0.3% of their size, and 0.03 eV at most).", "doubts": ["Some of these results are doubtful; see the notes after them."], "host": {"name": "HfC", "structure": "rock salt", "space_group": "Fm-3m (225)", "r²SCAN lattice constants, Å": [4.641, 4.641, 4.641], "r²SCAN bulk modulus, GPa": 245, "supercell": "128 sites, at least 13.13 Å from their images", "formation energy, eV per atom": {"r²SCAN": -1.14, "PBEsol": -1.0, "RPBE": -0.97, "optB86b-vdW": -1.05}, "r²SCAN mean Bader charges, e": {"Hf": 2.07, "C": -2.07}, "r²SCAN chemical potentials, in eV from the pure elements'": {"Hf-rich (where C vacancies cost nothing)": {"Hf": -0.84, "C": -1.44}, "C-rich": {"Hf": -2.28, "C": 0.0}}}, "sites": {"on the Hf site": {"solution energy, eV": {"against pure Hf": {"r²SCAN": 4.66, "PBEsol": 4.75, "RPBE": 4.42, "optB86b-vdW": 4.56}, "Hf-rich (where C vacancies cost nothing)": {"r²SCAN": 3.82, "PBEsol": 3.95, "RPBE": 3.59, "optB86b-vdW": 3.88}, "C-rich": {"r²SCAN": 2.38, "PBEsol": 2.74, "RPBE": 2.47, "optB86b-vdW": 2.46}}, "agreement": "r²SCAN, PBEsol, RPBE and optB86b-vdW put its value against pure Hf from 4.42 to 4.75 eV, a spread of 7% of r²SCAN's value.", "in r²SCAN": {"guest's nearest atoms' distances, Å": {"C": [2.38, 2.38, 2.38, 2.38, 2.38, 2.38]}, "guest's Bader charge, e": 1.7, "guest's Bader volume, Å³": 4.9, "guest's moment, μB": 0.0, "relaxation volume, Å³": 0.0, "those distances in the perfect crystal, Å": {"C": [2.32, 2.32, 2.32, 2.32, 2.32, 2.32]}, "guest's distance from the site, Å": 0.0, "largest move of a host atom, Å": 0.06, "strain energy of the fixed cell, eV": 0.0, "atoms around the guest (x y z from it, Å)": "C 2.38 0.00 0.00; C 0.00 2.38 0.00; C 0.00 0.00 2.38; C -2.38 0.00 0.00; C 0.00 0.00 -2.38; C 0.00 -2.38 0.00; Hf 2.30 2.30 0.00; Hf 0.00 2.30 2.30; Hf -2.30 0.00 -2.30; Hf -2.30 2.30 0.00; Hf 2.30 -2.30 0.00; Hf -2.30 -2.30 0.00; Hf 0.00 2.30 -2.30; Hf -2.30 0.00 2.30; Hf 2.30 0.00 2.30; Hf 0.00 -2.30 2.30; Hf 0.00 -2.30 -2.30; Hf 2.30 0.00 -2.30"}}, "added, as an interstitial": {"solution energy, eV": {"r²SCAN": 7.69, "PBEsol": 7.93, "RPBE": 7.71, "optB86b-vdW": 7.73}, "agreement": "r²SCAN, PBEsol, RPBE and optB86b-vdW put it from 7.69 to 7.93 eV, a spread of 3% of r²SCAN's value.", "in r²SCAN": {"form": "The guest lies off the sites, 2.0 Å from the nearest.", "guest's nearest atoms' distances, Å": {"C": [2.05, 2.05, 2.05, 2.06], "Hf": [2.33, 2.33, 2.34, 2.34]}, "guest's Bader charge, e": 1.54, "guest's Bader volume, Å³": 3.9, "guest's moment, μB": 0.0, "relaxation volume, Å³": 18.1, "atoms around the guest (x y z from it, Å)": "C -1.19 1.18 1.18; C 1.18 1.18 -1.19; C 1.18 -1.19 1.18; C -1.19 -1.19 -1.19; Hf 1.35 1.34 1.35; Hf -1.35 1.34 -1.35; Hf -1.35 -1.36 1.34; Hf 1.34 -1.36 -1.35", "strain energy of the fixed cell, eV": 0.16}}}, "compared": {"Hf-rich (where C vacancies cost nothing)": {"lowest of these sites": {"r²SCAN": "Hf site", "PBEsol": "Hf site", "RPBE": "Hf site", "optB86b-vdW": "Hf site"}, "each route's highest saddle over the guest on its lowest site, eV": {"as an interstitial": {"r²SCAN": 5.48, "PBEsol": 5.54, "RPBE": 5.61, "optB86b-vdW": 5.43}, "by Hf vacancies": {"r²SCAN": 11.74, "PBEsol": 11.68, "RPBE": 10.64, "optB86b-vdW": 11.73}}, "lowest of these routes": {"r²SCAN": "as an interstitial", "PBEsol": "as an interstitial", "RPBE": "as an interstitial", "optB86b-vdW": "as an interstitial"}}, "C-rich": {"lowest of these sites": {"r²SCAN": "Hf site", "PBEsol": "Hf site", "RPBE": "Hf site", "optB86b-vdW": "Hf site"}, "each route's highest saddle over the guest on its lowest site, eV": {"as an interstitial": {"r²SCAN": 6.93, "PBEsol": 6.75, "RPBE": 6.73, "optB86b-vdW": 6.85}, "by Hf vacancies": {"r²SCAN": 10.3, "PBEsol": 10.46, "RPBE": 9.52, "optB86b-vdW": 10.31}}, "lowest of these routes": {"r²SCAN": "as an interstitial", "PBEsol": "as an interstitial", "RPBE": "as an interstitial", "optB86b-vdW": "as an interstitial"}}}, "notes_on_the_results": {"doubts": ["The route by Hf vacancies has doubts, which its own record lists."]}, "run_times": ["r²SCAN relaxation of the perfect supercell, in our DFT code (128 atoms): 133 s on 16 vCPUs (AMD EPYC).", "r²SCAN single points at the full cutoff, on the fine mesh with a search for lower electronic states, and on the coarse mesh, in our DFT code (128 atoms): 695 s on 32 vCPUs (AMD EPYC).", "single points in PBEsol, RPBE, optB86b-vdW, in our DFT code (128 atoms): 339 s on 8 vCPUs (AMD EPYC).", "relaxations of a reference crystal or molecule in each functional, in our DFT code, 8 runs (2 to 8 atoms): 4 to 20 s each on 8 vCPUs (AMD EPYC).", "a search for single sites' forms with the learned potential PET-OMat-S 1.0, which only proposes structures (128 atoms): 72 s on 4 vCPUs (AMD EPYC).", "r²SCAN relaxations of one site, in our DFT code (128 atoms): 152 s on 8 vCPUs (AMD EPYC 9755).", "r²SCAN single points at the full cutoff, on the fine mesh with a search for lower electronic states, and on the coarse mesh, in our DFT code, 3 runs (128 to 129 atoms): 39 to 44 s each on one H100.", "single points in PBEsol, RPBE, optB86b-vdW, in our DFT code, 2 runs (128 to 129 atoms): 17 to 22 s each on one H100.", "a search for forms and paths with the learned potential PET-OMat-S 1.0, which only proposes structures (129 atoms): 584 s on 8 vCPUs (AMD EPYC).", "a stretch of the search for the lowest path, which is many r²SCAN relaxations and elastic bands, in our DFT code (129 atoms): 72 s on one H100."]}